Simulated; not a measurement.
{"formula": "Hf3TiPd12", "space_group": "P4/mmm", "property": "electric field gradients and quadrupole couplings", "method": {"name": "r²SCAN", "program": "our DFT code", "known_error": "In our tests on 74 crystals, none a known magnet or with a U, 83 quadrupole couplings lay typically 10% from the measured ones, but small ones can be far off, and in four salts with nearly degenerate d orbitals Fe's Mössbauer splittings were mostly 1.6 to 3 times too large."}, "notes": ["The gradients are for atoms at rest. Vzz is the tensor's principal value of largest size. A coupling is the size of eQVzz/h, for the isotope's tabulated quadrupole moment Q (Stone, IAEA, INDC(NDS)-0833, 2021). A site's number counts its element's sites in the structure's order.", "Spin–orbit coupling is left out, which can move the gradients at and beside Hf. In our tests it moved some heavy elements' by next to nothing, and Bi's in Bi₂Se₃ by over half.", "The gradients are those of the magnetic state, whose order, uneven filling of the orbitals or slight distortion can give a site a gradient or an asymmetry that the structure's symmetry forbids. Where it makes a site's atoms differ, the largest is given. An NQR line leaves out the hyperfine field of that order, which would split it.", "The remaining notes are on the crystal's structure and ground state.", "r²SCAN can give a metal moments that are too large, or that the real one lacks, and can choose the wrong order."], "caution": "Some of these results are doubtful; see the notes after them.", "structure": {"cell": {"a": 3.96, "c": 15.841}, "sites": [["Hf", "1a", 0, 0, 0], ["Hf", "2g", 0, 0, 0.2537], ["Ti", "1b", 0, 0, 0.5], ["Pd", "1c", 0.5, 0.5, 0], ["Pd", "1d", 0.5, 0.5, 0.5], ["Pd", "2h", 0.5, 0.5, 0.2518], ["Pd", "4i", 0, 0.5, 0.1259], ["Pd", "4i", 0, 0.5, 0.3781]], "relaxed_in": "r²SCAN", "starting_structure": "a calculated one from the Alexandria database"}, "values": {"sites": {"Hf1": {"Vzz_1e21_V_per_m2": null}, "Hf2": {"Vzz_1e21_V_per_m2": null}, "Ti": {"Vzz_1e21_V_per_m2": 1.96, "asymmetry": 0.0, "Vzz_axis": "along c", "isotope": "49Ti", "quadrupole_coupling_size_MHz": 11.7, "highest_NQR_line_MHz": 2.51}, "Pd1": {"Vzz_1e21_V_per_m2": -9.69, "asymmetry": 0.0, "isotope": "105Pd", "quadrupole_coupling_size_MHz": 155, "highest_NQR_line_MHz": 46.4}, "Pd2": {"Vzz_1e21_V_per_m2": -6.61, "asymmetry": 0.0, "isotope": "105Pd", "quadrupole_coupling_size_MHz": 105, "highest_NQR_line_MHz": 31.6}, "Pd3": {"Vzz_1e21_V_per_m2": -9.82, "asymmetry": 0.0, "isotope": "105Pd", "quadrupole_coupling_size_MHz": 157, "highest_NQR_line_MHz": 47.0}, "Pd4": {"Vzz_1e21_V_per_m2": -9.61, "asymmetry": 0.07, "isotope": "105Pd", "quadrupole_coupling_size_MHz": 153, "highest_NQR_line_MHz": 46.0}, "Pd5": {"Vzz_1e21_V_per_m2": -9.23, "asymmetry": 0.03, "isotope": "105Pd", "quadrupole_coupling_size_MHz": 147, "highest_NQR_line_MHz": 44.2}}}, "ground_state": {"method": "r²SCAN", "program": "our DFT code", "energy_above_hull_meV_per_atom": 12, "magnetic_order": "antiferromagnetic", "kind_of_order_is_decided_in_this_method": false}, "notes_on_the_results": {"notes": ["In 10²¹ V/m², Vzz comes out as −0.01 (asymmetry 0.00) at Hf1 and −0.16 (asymmetry 0.00) at Hf2. That isn't given as a value, since it changes much with the k-points.", "At Ti, a coarser mesh of k-points changes the gradient by 6%.", "The gradient at Pd1, Pd2, Pd3, Pd4 and Pd5 is what is left of large parts that cancel. In our repeats of gradients over 0.3 × 10²¹ V/m² that passed our other checks, our DFT code's and VASP's sizes differed by over a quarter at 3 of 36 sites of Pd and 12 of 55 of Pt.", "At Pd1, Pd2, Pd3, Pd4 and Pd5, a coarser mesh of k-points may change the gradient by up to a quarter, or by 0.04 × 10²¹ V/m² where it is small.", "The remaining notes are on the crystal's structure and ground state.", "The magnetic order is undecided, since the lowest states are too close to rank with confidence."]}, "run_times": {"this_property": ["Our DFT code, r²SCAN single point with electric field gradients, 2 runs (32 atoms, spin-polarised): 82 s (196 k-points) and 4.0 min (128 k-points) on 16 vCPUs."]}}